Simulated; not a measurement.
{"fragment": "SiIOH", "formula": "SiHOI", "face": "tetragonal MoSi₂(110)", "about": "Part of a network of reactions for the thermal atomic layer deposition of MoSi2 on itself. The slab was cut from the crystal at rev-vdW-DF2's lattice (a = 3.215, c = 7.867 Å), and is 6.8 Å thick, with its lowest 50% of atoms held and Mo and Si outermost. In rev-vdW-DF2 its surface energy is 8% above that of the lowest face that was tried, (112), at chemical potentials midway between those of the film's equilibria with its two neighbouring solids. In rev-vdW-DF2's tests of this slab with Cl, CO and an adatom, a finer k-mesh than the energies' moved an energy of adsorption by up to 0.005 eV (0.2%), a wider cell (where the site was the same) by 0.007 eV (0.3%), and more held layers by 0.04 eV (2.1%), where the percentages are of those energies' mean size. The film is taken to be this form of the crystal, though it may grow in another, or be amorphous.", "method": "Plane-wave PAW DFT. rev-vdW-DF2 made the structures and vibrations, from starts that learned potentials proposed, and r²SCAN+rVV10, optB88-vdW and RPBE are single points on those structures. optB88-vdW is close kin to rev-vdW-DF2, so their agreement shows little, and RPBE has no dispersion, so it binds large fragments too weakly. A star marks what is adsorbed. Each fragment is alone in its cell on a clean face, where a film that grows is crowded and rough. Energies are electronic, with no zero-point energy unless they say so. The slab is Mo28Si56, with its lowest 42 atoms held, in a cell of 1.25 nm² by 25 Å, with a dipole correction. Its k-mesh is 2×2 shifted for structures and 3×3 for energies, which are extrapolated from a Gaussian smearing of 0.2 eV. Each energy had a search for lower electronic states. rev-vdW-DF2's also tested for a magnet, and the other methods have spin only where it found one. Free molecules and solids were relaxed in rev-vdW-DF2 too, in cells and meshes of their own, and each method has one cutoff for them and the slab. Atoms count as bonded within 1.22 times the sum of their covalent radii plus 0.1 Å, and hollows of different stacking aren't told apart. Wavenumbers are with the slab held still, so by the reduced mass the stretch of a bond to one of its atoms is too low, by up to about half where that atom is much the lighter.", "search": "The learned potential PET-MAD relaxed 112 starts, which were made by docking it at random sites. It then tried 64 changes to the lowest. Another learned potential relaxed 144 more starts. DFT relaxed 6 of the proposed structures. Its state came from none of those searches' starts, but from a second search or a saddle's descent.", "known_errors": ["Against 9 binding energies of H, O and small molecules on Ru, Rh and Ir, derived from measurements, the mean absolute error was 0.33 eV (29% of the mean size) in rev-vdW-DF2, 0.49 (43%) in r²SCAN+rVV10, 0.33 (29%) in optB88-vdW and 0.29 (25%) in RPBE. In rev-vdW-DF2, all of them were too strong. RPBE's error is mostly that of NH₃ and two alkanes, which it binds too weakly or not at all. In rev-vdW-DF2, 7 differences between them of over 0.2 eV (0.61 on average) were 25% off, and 100% had the right sign. So rev-vdW-DF2 missed our pass mark (0.2 eV and 25%, with differences under 50% off and 85% right in sign). Trends between faces are barely tested. No measured case had a halogen, a precursor or a large ligand, or was on Mo or a compound.", "A random 75 early fragments were searched again, about three times as hard and from another seed. In rev-vdW-DF2 that found a state over 0.1 eV lower (3% of a mean formation energy) in 6 of them, by at most 0.8 eV. The larger ones among them had had about 50 to 65 starts on PET-MAD, where later ones have 112."], "first_starts_that_became_something_else_on_PET-MAD": {"SiOH* + I*": 37, "OH* + SiI*": 1}, "formation_energy_eV": {"reaction": "H2O(g) + SiH4(g) + HI(g) → SiIOH* + 3 H2(g)", "rev-vdW-DF2": -2.97, "r²SCAN+rVV10": -2.96, "optB88-vdW": -2.93, "RPBE": -1.93, "range": "1.04 eV, 39% of their mean size (0.04 eV without RPBE)", "signs": "agree"}, "in_rev-vdW-DF2": {"bonded": "Si to 1 Mo and 2 Si; I to 1 Mo", "bonds_to_the_slab_Å": {"Si3–Si(s)": [2.4, 2.77], "Si3–Mo(s)": [2.46], "I4–Mo(s)": [2.88]}, "own_bonds_Å": {"O1–H2": 0.97, "O1–Si3": 1.66, "Si3–I4": 2.82}, "bader_charge_e": -0.25, "bader_charges_e": {"O1": -1.38, "H2": 0.57, "Si3": 0.91, "I4": -0.35}, "work_function_eV": {"clean": 4.45, "with_it": 4.56}, "d_band_centre_of_the_bonded_atoms_when_clean_eV": -0.11, "largest_move_of_a_slab_atom_Å": 0.17, "wavenumbers_cm-1": "42 60 71 101 119 152 198 238 265 776 854 3689", "poses_and_their_eV_above_it_on_the_structures_mesh": [["Si to 1 Mo and 2 Si; I to 1 Mo", 0.0], ["Si to 1 Mo and 1 Si; I to 1 Mo", 0.1]], "structure_Å": "O1 0.00 0.00 3.35; H2 0.82 -0.49 3.54; Si3 -0.74 -0.42 1.93; I4 -3.22 0.70 2.69; Si(s) 1.20 0.15 0.03; Si(s) -1.39 0.79 -0.05; Mo(s) -0.56 -1.86 -0.05; Mo(s) -3.96 1.11 -0.06"}, "doubts": ["Some of these results are doubtful; see the notes after them."], "notes_on_the_results": {"doubts": ["In DFT 3 of its 6 starts didn't stay whole, and the lowest of those became SiOH* + I*, so this minimum may be a high and short-lived one, whose energy is no guide to how strongly the face binds it."]}, "run_times": ["a search for a fragment's poses with the learned potential PET-MAD (88 atoms): 668 s on 16 vCPUs (AMD EPYC).", "relaxations with a learned potential, and not DFT (88 atoms): 21 s on one shared H100.", "rev-vdW-DF2 relaxation of a slab, 7 runs (84 to 88 atoms): 23 to 516 s each on 16 vCPUs (AMD EPYC, Intel Xeon).", "rev-vdW-DF2 single point on a slab, with a search for lower electronic states, 4 runs (84 to 88 atoms): 23 to 506 s each on 16 vCPUs (AMD EPYC, Intel Xeon).", "r²SCAN+rVV10 single point on a slab, with a search for lower electronic states, 2 runs (84 to 88 atoms): 89 to 296 s each on 16 vCPUs (AMD EPYC, Intel Xeon).", "optB88-vdW single point on a slab, with a search for lower electronic states, 2 runs (84 to 88 atoms): 34 to 96 s each on 16 vCPUs (AMD EPYC, Intel Xeon).", "RPBE single point on a slab, with a search for lower electronic states, 2 runs (84 to 88 atoms): 37 to 133 s each on 16 vCPUs (AMD EPYC, Intel Xeon).", "rev-vdW-DF2 force constants of an adsorbate by finite differences in the DFT code (88 atoms): 362 s on 16 vCPUs (AMD EPYC)."]}